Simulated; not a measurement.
{"formula": "Ca7NbSi4O17F", "space_group": "Pc", "property": "point defect", "of": {"defect": "W on Nb's site"}, "method": {"name": "r²SCAN supercell at one k-point, searched from several starting structures in PBEsol, corrected for its size, and set against HSE06's band edges", "program": "VASP 6.6.1, with our DFT code for the band edges and the permittivity, and pydefect 0.10.1 for the correction"}, "notes": ["Charges from +1 to −1 were calculated, in a supercell of 120 atoms whose images lie 10.9 Å apart. There, at one mean-value k-point, away from Γ, VASP relaxed ten defect structures with PBEsol, and then, with r²SCAN, the best at each charge that the defect held. A relaxation stops, often at its first step in the second functional, once it is predicted to gain under 4 meV more in the first or 8 meV in the second, and that gain is counted. One that runs out of steps may have up to 50 meV left. The size correction (after Kumagai and Oba) uses a static permittivity of 9.5 to 13.3 by axis.", "Only the nearest neighbours are listed, so longer bonds may be left out.", "Spin–orbit coupling is left out, though it is strong in the 5d shell of W, so any level or spin that involves that shell is less sure.", "The remaining notes are on the crystal's structure and ground state.", "In a wide-gap oxide of Ti, V, Nb, Ta, Mo or W, the gap in r²SCAN is typically 0 to 15% below the measured edge of absorption, by our tests."], "caution": "Some of these results are doubtful; see the notes after them.", "values": {"stable_charges": null, "transition_levels": null}, "structure": {"cell": {"a": 7.382, "b": 10.436, "c": 10.824, "beta": 109.7}, "sites": [["Ca", "2a", 0, 0.1197, 0], ["Ca", "2a", 0.1358, 0.3345, 0.7345], ["Ca", "2a", 0.2054, 0.1479, 0.3773], ["Ca", "2a", 0.3299, 0.3643, 0.152], ["Ca", "2a", 0.5132, 0.1294, 0.9783], ["Ca", "2a", 0.647, 0.3466, 0.7478], ["Ca", "2a", 0.7135, 0.1677, 0.3908], ["Nb", "2a", 0.8258, 0.3603, 0.1271], ["Si", "2a", 0.0321, 0.4321, 0.4495], ["Si", "2a", 0.3347, 0.0535, 0.6924], ["Si", "2a", 0.4492, 0.4458, 0.4323], ["Si", "2a", 0.8959, 0.0581, 0.7018], ["O", "2a", 0.0158, 0.2805, 0.4687], ["O", "2a", 0.0565, 0.2629, 0.1862], ["O", "2a", 0.1131, 0.0306, 0.6942], ["O", "2a", 0.2602, 0.4733, 0.4776], ["O", "2a", 0.3155, 0.002, 0.5481], ["O", "2a", 0.3912, 0.2021, 0.727], ["O", "2a", 0.4181, 0.4694, 0.8011], ["O", "2a", 0.4561, 0.0348, 0.3138], ["O", "2a", 0.4541, 0.2974, 0.3941], ["O", "2a", 0.6244, 0.4877, 0.5627], ["O", "2a", 0.6418, 0.271, 0.1788], ["O", "2a", 0.7518, 0.2797, 0.9635], ["O", "2a", 0.7622, 0.0058, 0.5608], ["O", "2a", 0.8745, 0.2091, 0.7253], ["O", "2a", 0.9067, 0.4871, 0.3052], ["O", "2a", 0.9031, 0.0236, 0.3302], ["O", "2a", 1.0053, 0.4953, 0.0756], ["F", "2a", 0.233, 0.2528, 0.9564]], "relaxed_in": "r²SCAN", "starting_structure": "a measured one from the Crystallography Open Database"}, "ground_state": {"method": "r²SCAN", "program": "our DFT code", "energy_above_hull_meV_per_atom": 0, "magnetic_order": "none"}, "notes_on_the_results": {"notes": ["The band edges are HSE06's, by our DFT code, 5.6 eV apart. Aligned by the mean electrostatic potential, HSE06's valence-band top lies 0.78 eV below r²SCAN's, and its conduction-band bottom 0.45 eV above r²SCAN's, whose gap is 4.36 eV with the supercell's settings. Unless it is said below, a deep level stays put while those edges move, so its depth changes by that edge's shift.", "The defect's levels aren't settled, since at a charge of −1 a run didn't finish or didn't settle.", "The study goes on without counting those runs of the defect, so none of the numbers below is settled. That leaves no calculated state at a charge of −1, though one there may be stable. It may lie far lower, so any formation energy below may be far too high, and any charge beyond those that were calculated is a guess. As the Fermi level rises through the gap, the defect's charge goes from +1 to 0. (+1/0) lies 3.81 eV above the valence-band top and 1.78 eV below the conduction-band bottom. A missing state could only deepen the donor level.", "At a charge of +1, it has 6 O at 1.81 to 2.12 Å, where Nb had 6 O at 1.87 to 2.25 Å. At a charge of 0, with one unpaired electron and 86% of the atoms' spin on one W, it has 6 O at 1.84 to 2.19 Å, where Nb had 6 O at 1.87 to 2.25 Å.", "Formation energy, not settled: −0.74 eV with the Fermi level in mid-gap (−3.53 eV at the valence-band top and 0.28 eV at the conduction-band bottom), under the conditions of growth that favour the defect most, with chemical potentials, counted from the elements at 0 K, of 0.00 eV for W and −2.39 eV for Nb, in equilibrium with elemental W, solid CaSiO₃ from the Materials Project, solid Ca₈Si₅O₁₈ from the Materials Project, solid Ca₄Si₂O₇F₂ from the Materials Project and solid CaWO₄ from the Materials Project. Where the energy is below zero, the defect would form until it had moved the Fermi level.", "At a charge of 0 the defect can capture a hole from the valence-band top, which frees 3.81 eV. Its luminescence isn't settled, since its levels aren't, so these numbers are only for information. The atoms then move, by 2.0 amu^½ Å in mass-weighted distance, and give 1.18 eV to phonons, so the emission peaks at 2.63 eV. Of that relaxation, 0.41 eV is the correction for the cell's size, mostly for the ions' polarisation beyond it. The motion and its forces are only those within the cell. By the forces that set off that motion, the phonons' mean energy is 79 meV, and so the Huang–Rhys factor is 15. That makes the band 0.72 eV wide at half its height in the cold, and 0.75 eV at 300 K. The two states' parabolas cross 1.5 eV up, which is the classical barrier to capture without light. Any error in HSE06's gap passes into these energies.", "At a charge of −1 at least one starting structure didn't settle, or rearranged the whole cell, and is left out. Where W has a partly filled d or f shell, its levels are less sure, since r²SCAN misplaces such a shell."], "on_the_method": {"known_error": "Twenty donors' levels were 0.15 eV from measured ones on average, but the seven deeper than 0.1 eV were 0.4 off and the worst 1.4; formation energies were 0.5 eV off for Schottky and Frenkel pairs, nearly all in halides, and a like calculation of neutral oxygen vacancies was 0.8 eV off."}}, "run_times": {"this_property": ["Our DFT code, r²SCAN single point (60 atoms, 20 k-points): 20 s on 16 vCPUs (AMD EPYC).", "Our DFT code, HSE06 single point with band energies (60 atoms, 6 k-points, bands at 3 k-points): 11 min on 16 vCPUs (AMD EPYC).", "Our DFT code, r²SCAN single point with band energies (60 atoms, 36 k-points, bands at 4 k-points): 36 s on 16 vCPUs (AMD EPYC).", "Our DFT code, r²SCAN DFPT Γ-point phonons, permittivity and Born charges with their ground state (60 atoms, 20 k-points, further k-points of its own for the field's response): 9.6 min on 16 vCPUs (AMD EPYC).", "pydefect, finite-size charge corrections, 7 runs: 2 to 3 s each on 4 vCPUs, summing to 16 s.", "Its runs, timed or not, include those on the perfect crystal, and any on an element, but not those behind its hull of competing phases."]}}